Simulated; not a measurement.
{"formula": "Ag2GaAlO4", "space_group": "P-3m1", "property": "point defect", "of": {"defect": "Dy on Ag's site"}, "method": {"name": "r²SCAN supercell at one k-point, searched from several starting structures in PBEsol, corrected for its size, and set against HSE06's band edges, with the 4f electrons of Dy held in the core, as many as Dy³⁺ has", "program": "VASP 6.6.1, with our DFT code for the band edges and the permittivity, and pydefect 0.10.1 for the correction", "known_error": "This sort of defect wasn't checked systematically, but donors' levels deeper than 0.1 eV were 0.4 eV from measured ones on average, and anion vacancies' 0.6 eV; any level at which the 4f shell of Dy gains or loses an electron is missing, and so is any charge that needs one; formation energies were 0.5 eV off for Schottky and Frenkel pairs, nearly all in halides, and a like calculation of neutral oxygen vacancies was 0.8 eV off."}, "notes": ["Charges from +2 to 0 were calculated, in a supercell of 96 atoms whose images lie 10.2 Å apart. There, at one mean-value k-point, away from Γ, VASP relaxed seven defect structures with PBEsol, and then, with r²SCAN, the best at each charge that the defect held. A relaxation stops, often at its first step in the second functional, once it is predicted to gain under 4 meV more in the first or 8 meV in the second, and that gain is counted. One that runs out of steps may have up to 50 meV left. The size correction (after Kumagai and Oba) uses a static permittivity of 8.2 to 11.4 by axis.", "The remaining notes are on the crystal's structure and ground state.", "r²SCAN puts Cu's and Ag's filled d levels too high, so such a compound's gap is typically 0.8 to 1.5 eV too narrow, and can close."], "caution": "Some of these results are doubtful; see the notes after them.", "values": {"host_band_gap_eV": 2.42, "stable_charges": [2, 1, 0], "further_charges_may_be_stable": true, "transition_levels": [{"charges": "+2/+1", "above_valence_band_eV": 1.99, "below_conduction_band_eV": 0.44}, {"charges": "+1/0", "above_valence_band_eV": 2.35, "below_conduction_band_eV": 0.07}], "formation_energy_with_fermi_level_at_valence_band_top_eV": {"+2": 2.66, "+1": 4.65, "0": 7.0}, "formation_energy_with_fermi_level_in_mid_gap_eV": 5.08, "growth_for_these_energies": {"chemical_potentials_from_elements_at_0_K_eV": {"Dy": -8.84, "Ag": 0.0}, "in_equilibrium_with": ["the phases into which the crystal would decompose, in its place", "elemental Ag", "solid AgAlO₂ from the Materials Project", "solid AgGaO₂ from the Materials Project", "solid Al₂O₃ from the Materials Project", "solid Dy₃Ga₅O₁₂ from the Materials Project"]}, "unpaired_electrons_outside_4f_shells": {"+2": 0, "+1": 1, "0": 0}, "capture_of_a_carrier": {"charge_before": 1, "captures": "hole", "zero_phonon_line_eV": 1.99, "relaxation_energy_eV": 0.27, "mean_phonon_energy_meV": 76, "huang_rhys_factor": 3.6, "classical_barrier_to_nonradiative_capture_eV": 2.71, "emission_peak_if_radiative_eV": 1.71, "emission_width_at_300_K_eV": 0.36}}, "structure": {"cell": {"a": 2.931, "c": 12.349}, "sites": [["Ag", "2d", "1/3", "2/3", 0.253], ["Ga", "1a", 0, 0, 0], ["Al", "1b", 0, 0, 0.5], ["O", "2d", "1/3", "2/3", 0.0827], ["O", "2d", "1/3", "2/3", 0.4238]], "relaxed_in": "r²SCAN", "starting_structure": "a calculated one from the Open Quantum Materials Database"}, "ground_state": {"method": "r²SCAN", "program": "our DFT code", "energy_above_hull_meV_per_atom": 8, "magnetic_order": "none"}, "notes_on_the_results": {"notes": ["Aligned by the mean electrostatic potential, HSE06's valence-band top lies 0.69 eV below r²SCAN's, and its conduction-band bottom 0.24 eV above r²SCAN's, whose gap is 1.49 eV with the supercell's settings. Unless it is said below, a deep level stays put while those edges move, so its depth changes by that edge's shift.", "At a charge of +2, it has 2 O at 2.11 Å, where Ag had 2 O at 2.11 Å. At a charge of +1, with one unpaired electron, it has 2 O at 2.13 Å, where Ag had 2 O at 2.11 Å. At a charge of 0, it has 2 O at 2.14 Å, where Ag had 2 O at 2.11 Å.", "By these energies the crystal can't form from O₂ at 1000 K and 1 bar (−1.10 eV for O), so, of the growths that its competing phases allow, the one that needs the least of that gas is taken, whether or not it is the best. These energies put the crystal 8 meV per atom above its competing phases of other formulas, which is within the functional's error, so it is taken as level with them, which narrows the chemical potentials' range or fixes them.", "At a charge of +1 the defect can capture a hole from the valence-band top, which frees 1.99 eV. The atoms then move, by 0.5 amu^½ Å in mass-weighted distance, and give 0.27 eV to phonons, so the emission peaks at 1.71 eV. Of that relaxation, 0.18 eV is the correction for the cell's size, mostly for the ions' polarisation beyond it. The motion and its forces are only those within the cell. By the forces that set off that motion, the phonons' mean energy is 76 meV, and so the Huang–Rhys factor is 3.6. That makes the band 0.34 eV wide at half its height in the cold, and 0.36 eV at 300 K. The two states' parabolas cross 2.7 eV up, which is the classical barrier to capture without light. Any error in HSE06's gap passes into these energies. Stiff modes rule the phonons' mean energy, so the Huang–Rhys factor is a lower bound. This isn't the light of a transition within Dy's own d or f shells, which wasn't calculated. In our tests in GaN, this method's emission peaks were 0.15 to 0.9 eV too low.", "The 4f electrons of Dy are held in the core, so any band edge, level or trapping that they would bring is left out. No run was made at a negative charge, since the search stops where PBEsol shows no level of the defect's own for more electrons, so such a state isn't ruled out.", "Only the nearest neighbours are listed, so longer bonds may be left out. HSE06 often makes so wide a gap too narrow, by a few tenths of an eV or, in the widest, by over 2 eV, so levels may lie further from one edge or both than is given, and one just inside the true gap may be missed. The edges' error also passes into the formation energies of charged states, and of those with a shallow or localised carrier."]}, "run_times": {"this_property": ["Our DFT code, r²SCAN single point (8 atoms, 128 k-points): 5 s on 4 vCPUs (AMD EPYC).", "Our DFT code, HSE06 single point with band energies (8 atoms, 225 k-points, bands at 3 k-points): 62 s on 16 vCPUs (AMD EPYC).", "Our DFT code, r²SCAN single point with band energies (8 atoms, 225 k-points, bands at 4 k-points): 7 s on 4 vCPUs (AMD EPYC).", "Our DFT code, r²SCAN DFPT Γ-point phonons, permittivity and Born charges with their ground state (8 atoms, 225 k-points, further k-points of its own for the field's response): 18 s on 16 vCPUs (AMD EPYC).", "pydefect, finite-size charge corrections, 8 runs: 2 to 4 s each on 4 vCPUs, summing to 22 s.", "Its runs, timed or not, include those on the perfect crystal, and any on an element, but not those behind its hull of competing phases."]}}